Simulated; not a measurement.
{"formula": "YCoF5", "space_group": "C2/c", "property": "lattice thermal conductivity", "of": {"temperature_K": 300}, "method": {"name": "the phonons' Boltzmann equation with three-phonon, four-phonon and isotope scattering but none by spins, and wave-like tunnelling between branches, on forces from r²SCAN+U", "program": "The DFT code, phono3py 4.13 and FourPhonon 1.3, with our own scripts for the force constants", "known_error": "In our test of r²SCAN near 300 K on 7 crystals with such strongly damped phonons, it was typically a factor of 1.4 from the measured value, and mostly too low. None of those was a metal or a magnet, or held hydrogen."}, "notes": ["The crystal is taken as perfectly ordered, and any mixing of its elements on one kind of site, as in a solid solution, would usually lower the conductivity, and greatly if their masses differ widely.", "The conductivity is a mean over directions, for the perfect lattice as it is at 0 K, whether or not that survives to this temperature.", "The force constants were fitted to the forces in 100 randomly displaced supercells, with Born charges found by perturbation theory with PBEsol+U, on the crystal as relaxed in that, with a U of 3.32 eV on Co.", "The forces are those of the antiferromagnetic state that was calculated, at 0 K. Heat that the spins carry is left out, and so is their scattering of phonons. That scattering would lower the lattice's part, above all where the spins are disordered. In our test at 300 K, MnF₂, MnO and MnTe, and NiO and Fe₂O₃ with a U, came out at 0.7 to 1.4 times their measured conductivities, but Cr₂O₃ at 3.4 times.", "The strongest bonds set the cubic forces' share, which says little of a loosely held atom.", "The carriers' medians are weighted by the heat that each mode carries, and that of the free path needn't be the product of the other two. These medians follow whichever modes still carry the heat, so more scattering can raise them.", "Branches are counted from the lowest at each wavevector.", "The phonons' mesh has 490 wavevectors, and a listed mode's share of the heat is that of all its equivalent wavevectors together. The modes nearest Γ also stand for the longer waves that the mesh misses, so their shares, and those of the lowest frequencies, depend on the mesh. The four-phonon rates are sampled at random, so the lifetime and share of a mode that is scattered mostly that way can be far off.", "Tunnelling between branches is in the conductivity, and is left out of the shares of the heat and of the medians.", "An element's sites are numbered in the order in which the structure lists them.", "The heat capacity and the diffusivity too are the vibrations' alone.", "Wavevectors q are in the reciprocal axes of the conventional cell.", "The remaining notes are on the crystal's structure and ground state.", "In our tests on five chlorides and bromides, the gap in r²SCAN with a U was up to 1.5 eV too narrow. We have tested no fluoride, whose gap may be several eV too narrow.", "r²SCAN+U can choose the wrong magnetic order, or give one to a crystal that really has none."], "caution": "Some of these results are doubtful; see the notes after them.", "values": {"conductivity_W_per_m_K": 2.9, "conductivity_by_axis_W_per_m_K": {"a": 3.7, "b": 2.1, "c": 2.7}, "principal_conductivities_W_per_m_K": [2.1, 2.7, 3.9], "isotopically_pure_conductivity_W_per_m_K": 2.9, "conductivity_in_100_nm_grains_W_per_m_K": 2.6, "conductivity_by_axis_within_one_100_nm_grain_W_per_m_K": {"a": 3.4, "b": 1.9, "c": 2.3}, "frequency_below_which_heat_is_carried_in_100_nm_grains_cm-1": {"50%": 75, "90%": 297}, "percent_of_heat_by_the_lowest_three_branches_in_100_nm_grains": 52, "lattice_thermal_diffusivity_mm2_per_s": 1.2, "isochoric_heat_capacity_MJ_per_m3_K": 2.44, "heat_carriers": {"median_free_path_nm": 6.4, "median_speed_km_per_s": 2.9, "median_lifetime_ps": 1.8, "percent_of_heat_capacity_that_carries_half_the_heat": 1.8}, "frequency_below_which_heat_is_carried_cm-1": {"50%": 69, "90%": 277}, "percent_of_heat_by_frequency_cm-1": {"0 to 50": 33, "50 to 100": 35, "100 to 150": 10, "150 to 200": 6, "200 to 250": 4, "250 to 300": 4, "300 to 350": 2, "350 to 400": 1, "400 to 450": 1, "over 450": 4}, "percent_of_heat_by_branch": {"1": 24, "2": 19, "3": 15, "4": 4, "5": 4, "6": 2, "7 to 42": 31}, "modes_that_carry_the_most_heat": [{"branch": 3, "at": "q = (0, 0, 1/7)", "equivalent_wavevectors": 2, "frequency_cm-1": 41, "speed_km_per_s": 6.0, "lifetime_ps": 10, "percent_of_heat": 2.4}, {"branch": 1, "at": "q = (0, 0, 1/7)", "equivalent_wavevectors": 2, "frequency_cm-1": 21, "speed_km_per_s": 3.2, "lifetime_ps": 32, "percent_of_heat": 2.0}, {"branch": 2, "at": "q = (1/5, 0, −1/7)", "equivalent_wavevectors": 2, "frequency_cm-1": 40, "speed_km_per_s": 5.1, "lifetime_ps": 10, "percent_of_heat": 1.9}, {"branch": 1, "at": "q = (1/5, 1/7, −2/7)", "equivalent_wavevectors": 4, "frequency_cm-1": 33, "speed_km_per_s": 5.0, "lifetime_ps": 7.4, "percent_of_heat": 1.8}, {"branch": 2, "at": "q = (1/5, 1/7, −1/7)", "equivalent_wavevectors": 4, "frequency_cm-1": 46, "speed_km_per_s": 6.6, "lifetime_ps": 3.4, "percent_of_heat": 1.8}, {"branch": 2, "at": "q = (0, 1/7, 0)", "equivalent_wavevectors": 2, "frequency_cm-1": 23, "speed_km_per_s": 3.2, "lifetime_ps": 24, "percent_of_heat": 1.7}, {"branch": 1, "at": "q = (1/5, 0, −1/7)", "equivalent_wavevectors": 2, "frequency_cm-1": 23, "speed_km_per_s": 3.0, "lifetime_ps": 21, "percent_of_heat": 1.4}, {"branch": 1, "at": "q = (1/5, 0, −2/7)", "equivalent_wavevectors": 2, "frequency_cm-1": 30, "speed_km_per_s": 5.5, "lifetime_ps": 8.3, "percent_of_heat": 1.3}], "heat_capacity_weighted_anharmonic_linewidth_percent_of_frequency": 5.8, "cubic_forces_at_classical_thermal_displacements_percent_of_harmonic": 21, "four_phonon_percent_of_heat_carrying_phonons_scattering": 27, "tunnelling_percent_of_conductivity": 25}, "structure": {"cell": {"a": 8.975, "b": 6.667, "c": 7.509, "beta": 114.11}, "sites": [["Y", "4e", 0, 0.4467, 0.25], ["Co", "4a", 0, 0, 0], ["F", "4e", 0, 0.1119, 0.25], ["F", "8f", 0.0101, 0.3136, 0.9653], ["F", "8f", 0.2403, 0.0274, 0.6264]], "relaxed_in": "r²SCAN+U (U = 2.3 eV on Co)", "starting_structure": "a calculated one from the Alexandria database"}, "ground_state": {"method": "r²SCAN+U", "program": "dft", "energy_above_hull_meV_per_atom": 67, "magnetic_order": "antiferromagnetic"}, "notes_on_the_results": {"notes": ["The direction of the lowest principal value lies along b.", "The conductivity would be 46% higher without four-phonon scattering, and 1% lower in the relaxation-time approximation.", "Our own correction for the longest sound waves, which phono3py's mesh samples poorly, gives 7% of the conductivity.", "The grains' walls are taken to scatter every phonon. The conductivity in grains includes 0.72 W/(m K) of tunnelling, which was calculated again with the walls' scattering added to the modes' widths. The values by axis within one grain include tunnelling.", "Tunnelling isn't calculated again for the mean values without four-phonon scattering and with one isotope of each element, but is held at 0.72 W/(m K).", "By the fitted force constants, the lowest optical mode at Γ is 45 cm⁻¹, with 100% of its kinetic energy on F (56% on F3 and 31% on F2); and the lowest mode of the waves that double the cell, at q = (1/2, 1/2, 0), is 31 cm⁻¹, with 100% of its kinetic energy on F (54% on F3 and 30% on F1). Under 40 cm⁻¹ the fit can be off by tens of cm⁻¹, and can hide a weak instability. A mode can be low because its atoms are heavy, so these shares needn't show which atom is held most loosely.", "At 300 K its phonons are strongly damped. Heat then also shifts their frequencies, which is left out, and can change the value by a third or more.", "A separate calculation of its harmonic spectrum, by frozen waves, found no imaginary mode at its own wavevectors."]}, "run_times": {"this_property": ["Drawing of randomly displaced supercells: 2 s on 4 vCPUs (AMD EPYC).", "r²SCAN+U single point, 100 runs (spin-polarised): from 24 s (42 atoms, 2×2×2 k-mesh) to 3.5 min (70 atoms, 2×2×2 k-mesh) on 16 vCPUs (Intel Xeon), summing to 2.1 h.", "r²SCAN+U single point, 4 runs (42 atoms, 4 k-points, spin-polarised): 78 s to 1.8 min each on 4 vCPUs (Intel Xeon), summing to 6.1 min.", "PBEsol+U single point, 4 runs (14 atoms, spin-polarised): from 13 s (30 k-points, light settings) to 23 s (48 k-points) on 4 vCPUs (Intel Xeon), summing to 72 s.", "PBEsol+U single point (14 atoms, 192 k-points, spin-polarised): 24 s on 16 vCPUs (Intel Xeon).", "PBEsol+U search for the lowest filling of the orbitals, 2 runs (14 atoms, 16 k-points, spin-polarised, light settings): 13 s to 3.9 min each on 4 vCPUs (Intel Xeon).", "PBEsol+U relaxation (14 atoms, 48 k-points, spin-polarised, 5 steps): 12 s on 16 vCPUs (Intel Xeon).", "PBEsol+U single point with band energies, 2 runs (14 atoms, 192 k-points, spin-polarised): 16 s (bands at 42 k-points) and 42 s (bands at 188 k-points) on 16 vCPUs (Intel Xeon).", "PBEsol+U DFPT permittivity and Born charges with their ground state (14 atoms, 48 k-points, further k-points of its own for the field's response, spin-polarised): 2.2 min on 16 vCPUs (Intel Xeon).", "phono3py and FourPhonon, phonon Boltzmann transport with three-phonon scattering and randomly sampled four-phonon processes, after a fit of force constants to given forces (14 atoms, 490 three-phonon q-points): 4.8 min on 16 vCPUs (Intel Xeon).", "Together these used 36 vCPU-hours."]}}